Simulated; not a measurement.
{"formula": "Ti2Nb3Sn2", "space_group": "C2/m", "property": "Bader charges", "method": {"name": "r²SCAN, with Bader's analysis of the density", "program": "our DFT code", "known_error": "In our tests on over 100 crystals, our DFT code's and VASP's mean charges of an element differed by 0.01 e in the median, and by about 0.3 e at most, in perchlorates, where our DFT code's match a calculation with all the electrons."}, "notes": ["Sites are numbered by element in the order of the structure's list, and are given only where an element's atoms differ by 0.05 e or more.", "A Bader charge is not an oxidation state: in a salt it's usually smaller, and in an alloy it also counts how the atoms share the space.", "Our own script averages the atoms' charges, and gives any maximum of the density on a bond between two like atoms of a non-metal or metalloid to those atoms.", "Electrons between the atoms, as in an electride, count as an atom's unless the density has a maximum there.", "The values leave out spin–orbit coupling."], "structure": {"cell": {"a": 10.036, "b": 3.566, "c": 7.324, "beta": 95.54}, "sites": [["Ti", "4i", 0.1441, 0, 0.4222], ["Nb", "2a", 0, 0, 0], ["Nb", "4i", 0.3004, 0, 0.8653], ["Sn", "4i", 0.4169, 0, 0.2817]], "relaxed_in": "r²SCAN", "starting_structure": "a calculated one from the Alexandria database"}, "values": {"mean_charges_e": {"Ti": 0.87, "Nb": 0.1, "Sn": -1.03}, "charges_of_unlike_sites_e": {"Nb1": 0.2, "Nb2": 0.06}, "mean_basin_volumes_Å3": {"Ti": 13.3, "Nb": 18.3, "Sn": 24.5}}, "ground_state": {"method": "r²SCAN", "program": "our DFT code", "energy_above_hull_meV_per_atom": 65, "magnetic_order": "none"}, "run_times": {"this_property": ["Our DFT code, r²SCAN single point with Bader charges (7 atoms, 750 k-points): 16 s on 16 vCPUs (AMD EPYC)."]}}